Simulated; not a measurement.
{"formula": "BSCl", "space_group": "Pnma", "property": "band gap", "method": {"name": "HSE06, without phonons or spin–orbit coupling, but for the values that name the coupling", "program": "dft", "known_error": "In our tests on 150 semiconductors to which it gave 1 to 4 eV, HSE06 missed the measured gap by 0.3 eV on average, and was up to about 1 eV too narrow in ionic ones."}, "structure": {"cell": {"a": 12.79, "b": 3.121, "c": 5.221}, "sites": [["B", "4c", 0.2076, 0.25, 0.1754], ["S", "4c", 0.2116, 0.25, 0.7951], ["Cl", "4c", 0.073, 0.25, 0.2629]], "relaxed_in": "r²SCAN+rVV10", "starting_structure": "a calculated one from the Alexandria database"}, "values": {"band_gap_eV": 3.83, "gap_type": "direct", "valence_top_at": "Γ", "conduction_bottom_at": "Γ", "least_direct_gap_eV": 3.83, "band_gap_with_spin_orbit_eV": 3.83}, "ground_state": {"method": "r²SCAN+rVV10", "program": "dft", "energy_above_hull_meV_per_atom": 35, "band_gap_eV": 3.0, "magnetic_order": "none"}, "notes_on_the_results": {"notes": ["Spin–orbit coupling doesn't change the gap in r²SCAN on this structure, and so is taken not to change HSE06's."]}, "run_times": {"this_property": ["HSE06 single point with band energies (12 atoms, 64 k-points, bands at 2 k-points): 16 s on 16 vCPUs (Intel Xeon).", "r²SCAN single point, 2 runs (12 atoms): 6 s (48 k-points) and 10 s (180 k-points) on 4 vCPUs (Intel Xeon).", "r²SCAN single point with band energies (12 atoms, 48 k-points, bands at 90 k-points): 7 s on 16 vCPUs (Intel Xeon).", "r²SCAN single point with band energies (12 atoms, 48 k-points, bands at 15 k-points): 7 s on 4 vCPUs (Intel Xeon).", "r²SCAN+SOC single point with band energies (12 atoms, 48 k-points, with a search for the band edges over many further k-points): 8 s on 16 vCPUs (Intel Xeon).", "Together these used 9.8 vCPU-minutes.", "Of these, the runs added for a study of the band edges with spin–orbit coupling (methods run: r²SCAN, r²SCAN+SOC) used 5.5 vCPU-minutes.", "A calculation may also rest on runs that weren't added for it."]}}